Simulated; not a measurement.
{"formula": "CaLaPd8B2", "space_group": "P6/mmm", "property": "relaxed structure and formation energy", "method": {"name": "r²SCAN", "program": "dft", "known_error": "On alloys and other crystals with few anions or none in our tests, it missed measured formation enthalpies by 0.05 eV per atom and volumes by 1.5% on average. Its competing phases and elements may have used any of our builds. Put on one zero, their energies agreed within 0.13 meV per atom in nine of ten, but about one magnetic run in fifty ended in another state."}, "notes": ["A learned potential took the relaxation's first steps, and DFT finished it. No distortion of lower symmetry was looked for, except any that an order of spins or orbitals brings, so the crystal may be unstable against one.", "The hull is built from a list of measured and predicted phases of these elements, in the same method. Most of those were relaxed by a learned potential and then loosely by DFT, which in a few left the potential's cell as it was.", "In our tests the cohesive energies of 22 transition metals missed by 0.4 eV per atom on average, and a compound carries its elements' errors in proportion.", "The states at the Fermi level are averaged over about 0.1 eV.", "A label such as Pd1 counts that element's sites, in the structure's order."], "structure": {"cell": {"a": 5.478, "c": 7.578}, "sites": [["Ca", "1a", 0, 0, 0], ["La", "1b", 0, 0, 0.5], ["Pd", "2c", "1/3", "2/3", 0], ["Pd", "6i", 0.5, 0, 0.3027], ["B", "2d", "1/3", "2/3", 0.5]], "relaxed_in": "r²SCAN", "before_relaxation": {"source": "a calculated one, made by putting other elements into a structure from the Materials Project or the Crystallography Open Database and relaxing it with the learned potential PET-OMat", "space_group": "P6/mmm", "cell": {"a": 5.507, "c": 7.622}, "sites": [["Ca", "1a", 0, 0, 0], ["La", "1b", 0, 0, 0.5], ["Pd", "2c", "1/3", "2/3", 0], ["Pd", "6i", 0.5, 0, 0.3027], ["B", "2d", "1/3", "2/3", 0.5]]}}, "values": {"formation_energy_eV_per_atom": -0.587, "energy_above_hull_meV_per_atom": 70, "cohesive_energy_eV_per_atom": 4.85, "band_gap_eV": 0.0, "states_at_fermi_level_per_eV_per_atom": 0.32, "unenhanced_sommerfeld_coefficient_mJ_per_K2_per_mol_of_atoms": 0.75, "density_g_per_cm3": 8.87, "volume_Å3_per_atom": 16.41, "magnetic_order": "none", "dimensions_of_bonding": 3, "is_polar": false, "nearest_neighbours_Å": {"Pd–B": 2.18, "Pd–Pd": 2.74, "La–Pd": 3.12, "Ca–Pd": 3.16}, "neighbours": {"Ca": "18 Pd (6 at 3.16 and 12 at 3.57 Å) and 2 La at 3.79 Å", "La": "12 Pd at 3.12 Å, 6 B at 3.16 Å and 2 Ca at 3.79 Å", "Pd1": "9 Pd (6 at 2.79 and 3 at 3.16 Å) and 3 Ca at 3.16 Å", "Pd2": "2 B at 2.18 Å (93° apart), 7 Pd (4 at 2.74, 2 at 2.79 and 1 at 2.99 Å), 2 La at 3.12 Å and 2 Ca at 3.57 Å", "B": "6 Pd at 2.18 Å and 3 La at 3.16 Å [BPd₆La₃ tricapped trigonal prism]"}, "lowest_mixture_of_other_formulas": [{"formula": "LaPd4B", "space_group": "Pnma", "share_of_atoms": 0.5, "formation_energy_eV_per_atom": -0.677, "structure_is_by_analogy": true}, {"formula": "Ca2Pd6B", "space_group": "Fm-3m", "share_of_atoms": 0.375, "formation_energy_eV_per_atom": -0.699, "structure_is_from": "Alexandria"}, {"formula": "Pd2B", "space_group": "Pnnm", "share_of_atoms": 0.125, "formation_energy_eV_per_atom": -0.277, "structure_is_from": "the Materials Project"}], "energy_above_that_mixture_meV_per_atom": 49}, "notes_on_the_results": {"notes": ["The formation energy is relative to fcc Ca, double hcp La, fcc Pd (ferromagnetic in r²SCAN, unlike the real metal; the moments lower that metal by about 10 meV per Pd atom) and α-rhombohedral B.", "The crystal lies 70 meV per atom above another structure of this formula, one from OQMD in space group P6/mmm too but with its atoms arranged differently. That structure has a formation energy of −0.657 eV per atom and 16.2 Å³ per atom, and is listed with 12 atoms in its primitive cell. On its own mesh of k-points, that structure's gap is zero in r²SCAN.", "No lower state came from starting with parallel or opposed spins."]}, "run_times": {"relaxation_and_ground_state": ["The learned potential PET-MAD, first guess at the structure, which DFT may not use (12 atoms): 14 s on 4 vCPUs (AMD EPYC).", "r²SCAN single point, 10 runs (12 atoms): from 9 s (245 k-points, light settings) to 49 s (567 k-points) on 4 vCPUs, summing to 3.4 min.", "r²SCAN single point, 4 runs (24 atoms, spin-polarised, light settings): from 13 s (147 k-points) to 26 s (144 k-points) on 16 vCPUs (AMD EPYC), summing to 78 s.", "r²SCAN relaxation, 2 runs (12 atoms): 9 s (245 k-points, 6 steps) and 10 s (567 k-points, 4 steps) on 16 vCPUs (AMD EPYC).", "r²SCAN single point with band energies (12 atoms, 294 k-points, bands at 109 k-points): 9 s on 16 vCPUs (AMD EPYC).", "Together these used 43 vCPU-minutes."]}}